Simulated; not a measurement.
{"formula": "MgFeV(P2O7)2", "space_group": "P1", "property": "phonon spectrum", "method": {"name": "harmonic phonons by finite displacements in r²SCAN+U", "program": "The DFT code for the forces and phonopy 4.13 for the interpolation, with our own scripts for the force constants and sums", "known_error": "In our tests of r²SCAN on magnetic insulators, mostly with a U, the highest optical frequency at Γ, without any longitudinal shift, was typically 1% from the measured one and at worst 35% (17 crystals), and the entropy, which lacks the spins' part, up to 22% too low (4)."}, "notes": ["The force constants are from frozen waves at 8 distinct wavevectors, on a superlattice that is at least 9 Å across.", "The LO–TO splitting is from Born charges and ε∞ found by perturbation theory with PBEsol+U, on the crystal as relaxed in PBEsol+U, with a U of 3.5 eV on Fe and 2.4 eV on V, so the longitudinal modes and the highest frequency are less sure than the rest.", "The optical frequencies at Γ are without the shift of the longitudinal modes.", "On a superlattice under 10 Å across the displacements may be off by 5% or more, since it has few of the long waves on which they rest.", "The sums over the modes are given whether or not the crystal survives to each temperature, and leave out anharmonicity, thermal expansion and the spins' part.", "The forces are those of its calculated ferrimagnetic order at 0 K.", "An instability between the calculated wavevectors could be missed, as could a weak one to a uniform strain.", "The Debye temperature is that of a Debye spectrum with the same mean frequency, and can lie far from the usual one, which rests on the sound waves.", "The dispersion's lines are in the reciprocal axes of the conventional cell, and run from Γ up to the wave that doubles the primitive cell. A point with * is interpolated, which is least sure for the lowest branches, and can make a real mode imaginary. At ζ = 0 the longitudinal modes have their shift for that direction. On a superlattice under 10 Å across, a low mode with * can be off by half or more, as one was in our test of HfVGe.", "Wavevectors q are in the reciprocal axes of the conventional cell.", "The remaining notes are on the crystal's structure and ground state.", "In our tests on oxides, the gap in r²SCAN with a U missed measured ones by 0.5 eV on average, and was about as often too wide as too narrow.", "r²SCAN+U can choose the wrong magnetic order, or give one to a crystal that really has none."], "values": {"has_imaginary_modes": false, "highest_frequency_cm-1": 1264, "optical_frequencies_at_gamma_cm-1": [90, 102, 130, 150, 155, 161, 174, 178, 192, 196, 206, 217, 225, 230, 236, 252, 271, 275, 283, 312, 315, 330, 340, 361, 372, 381, 394, 400, 418, 450, 461, 471, 485, 506, 525, 533, 541, 544, 558, 568, 589, 594, 617, 638, 752, 774, 908, 949, 998, 1002, 1028, 1049, 1049, 1070, 1081, 1110, 1130, 1151, 1164, 1247], "highest_longitudinal_frequency_at_gamma_cm-1": 1262, "frequencies_at_zone_boundary_cm-1": {"q = (0, 0, 1/2)": [63, 80, 86, 89, 93, 102, 133, 135, 162, 166, 182, 200, 204, 206, 213, 218, 235, 248, 257, 263, 275, 289, 309, 322, 330, 339, 370, 378, 382, 392, 402, 439, 453, 464, 475, 491, 510, 525, 537, 541, 553, 558, 564, 588, 602, 617, 638, 761, 771, 910, 951, 1001, 1012, 1028, 1051, 1065, 1071, 1084, 1118, 1134, 1162, 1219, 1261], "q = (0, 1/2, 0)": [65, 86, 90, 108, 118, 128, 134, 142, 161, 164, 175, 194, 205, 208, 215, 219, 228, 237, 259, 277, 279, 282, 309, 320, 325, 338, 351, 361, 376, 395, 412, 421, 444, 468, 472, 480, 506, 535, 538, 540, 562, 570, 580, 595, 613, 622, 646, 749, 766, 936, 963, 1003, 1021, 1029, 1053, 1059, 1070, 1082, 1124, 1136, 1158, 1226, 1230], "q = (0, 1/2, 1/2)": [71, 80, 85, 99, 103, 113, 148, 157, 159, 173, 180, 186, 198, 205, 209, 225, 236, 248, 261, 273, 279, 287, 311, 321, 325, 331, 352, 357, 372, 394, 409, 420, 444, 460, 474, 483, 506, 532, 539, 546, 560, 569, 580, 596, 608, 625, 642, 749, 765, 929, 960, 1008, 1021, 1029, 1049, 1055, 1072, 1081, 1124, 1152, 1160, 1217, 1233], "q = (1/2, 1/2, 1/2)": [76, 89, 111, 122, 126, 134, 140, 160, 165, 179, 189, 193, 204, 207, 218, 233, 242, 245, 250, 265, 271, 287, 310, 321, 327, 335, 346, 362, 369, 384, 391, 412, 442, 455, 472, 482, 509, 519, 539, 548, 554, 564, 569, 598, 602, 624, 643, 756, 770, 906, 949, 995, 1015, 1041, 1043, 1059, 1074, 1100, 1134, 1136, 1149, 1238, 1245], "q = (1/2, 0, 0)": [78, 96, 105, 127, 138, 142, 156, 162, 168, 184, 193, 194, 208, 212, 219, 231, 236, 240, 258, 267, 271, 274, 300, 310, 316, 330, 351, 360, 363, 385, 397, 406, 444, 462, 470, 475, 506, 529, 545, 552, 568, 572, 586, 596, 609, 617, 638, 747, 763, 906, 945, 1001, 1012, 1042, 1048, 1065, 1092, 1098, 1125, 1141, 1150, 1229, 1242], "q = (1/2, 1/2, 0)": [89, 91, 107, 119, 126, 131, 146, 151, 159, 176, 180, 195, 203, 204, 221, 225, 236, 251, 256, 258, 284, 298, 303, 315, 325, 343, 345, 362, 373, 390, 400, 409, 443, 460, 469, 479, 505, 522, 536, 548, 552, 564, 570, 596, 606, 618, 643, 756, 770, 906, 949, 1000, 1014, 1039, 1043, 1057, 1075, 1100, 1129, 1138, 1160, 1214, 1264], "q = (1/2, 0, 1/2)": [90, 101, 113, 122, 132, 134, 142, 160, 167, 181, 186, 197, 204, 217, 221, 231, 240, 249, 252, 270, 274, 285, 291, 311, 319, 330, 355, 357, 365, 381, 393, 406, 444, 454, 465, 485, 509, 530, 541, 548, 563, 576, 587, 598, 605, 620, 638, 748, 763, 906, 944, 996, 1010, 1045, 1050, 1066, 1083, 1099, 1135, 1137, 1159, 1209, 1252]}, "dispersion_cm-1": {"(ζ, 0, 0)": {"ζ = 0": [0, 0, 0, 90, 102, 132, 150, 158, 164, 174, 179, 192, 199, 207, 217, 228, 230, 237, 253, 271, 282, 288, 314, 316, 338, 351, 362, 372, 385, 399, 407, 418, 451, 461, 472, 486, 509, 533, 535, 541, 545, 563, 574, 589, 609, 618, 641, 752, 774, 919, 951, 998, 1007, 1031, 1049, 1061, 1077, 1102, 1110, 1131, 1164, 1221, 1248], "ζ = 1/4*": [55, 75, 100, 110, 117, 131, 143, 150, 165, 174, 189, 197, 205, 211, 219, 228, 234, 242, 256, 266, 275, 280, 310, 317, 328, 339, 356, 360, 376, 393, 403, 410, 446, 459, 472, 478, 505, 532, 541, 549, 557, 567, 584, 588, 613, 620, 638, 748, 768, 912, 949, 998, 1010, 1041, 1048, 1063, 1084, 1102, 1115, 1134, 1160, 1226, 1244], "ζ = 1/2": [78, 96, 105, 127, 138, 142, 156, 162, 168, 184, 193, 194, 208, 212, 219, 231, 236, 240, 258, 267, 271, 274, 300, 310, 316, 330, 351, 360, 363, 385, 397, 406, 444, 462, 470, 475, 506, 529, 545, 552, 568, 572, 586, 596, 609, 617, 638, 747, 763, 906, 945, 1001, 1012, 1042, 1048, 1065, 1092, 1098, 1125, 1141, 1150, 1229, 1242]}, "(0, ζ, 0)": {"ζ = 0": [0, 0, 0, 90, 102, 130, 150, 159, 163, 174, 180, 192, 197, 208, 221, 226, 230, 244, 253, 271, 276, 284, 312, 319, 334, 341, 361, 374, 387, 395, 400, 423, 451, 461, 471, 485, 507, 532, 535, 541, 545, 566, 575, 589, 613, 626, 643, 752, 774, 927, 963, 1002, 1017, 1029, 1049, 1059, 1071, 1082, 1125, 1133, 1156, 1208, 1247], "ζ = 1/4*": [42, 52, 77, 92, 112, 130, 142, 149, 162, 171, 179, 193, 201, 208, 215, 221, 235, 236, 257, 276, 277, 282, 311, 320, 329, 339, 356, 369, 380, 395, 406, 422, 447, 464, 472, 481, 506, 533, 539, 541, 554, 569, 578, 591, 613, 623, 645, 751, 770, 931, 963, 1002, 1019, 1029, 1051, 1058, 1071, 1082, 1124, 1135, 1157, 1214, 1241], "ζ = 1/2": [65, 86, 90, 108, 118, 128, 134, 142, 161, 164, 175, 194, 205, 208, 215, 219, 228, 237, 259, 277, 279, 282, 309, 320, 325, 338, 351, 361, 376, 395, 412, 421, 444, 468, 472, 480, 506, 535, 538, 540, 562, 570, 580, 595, 613, 622, 646, 749, 766, 936, 963, 1003, 1021, 1029, 1053, 1059, 1070, 1082, 1124, 1136, 1158, 1226, 1230]}, "(0, 0, ζ)": {"ζ = 0": [0, 0, 0, 90, 102, 131, 150, 156, 162, 176, 178, 192, 196, 206, 219, 227, 230, 238, 255, 272, 276, 284, 315, 320, 332, 340, 364, 373, 383, 399, 404, 436, 455, 468, 472, 488, 510, 526, 535, 541, 544, 558, 568, 593, 595, 618, 640, 757, 774, 911, 950, 999, 1013, 1030, 1049, 1064, 1071, 1085, 1118, 1130, 1164, 1214, 1256], "ζ = 1/4*": [39, 45, 58, 91, 101, 119, 138, 149, 163, 169, 186, 192, 200, 204, 215, 223, 237, 246, 252, 265, 277, 286, 312, 323, 331, 340, 367, 374, 383, 397, 402, 438, 454, 465, 474, 490, 510, 525, 536, 541, 548, 558, 566, 589, 600, 617, 639, 759, 773, 911, 950, 1000, 1012, 1029, 1050, 1065, 1071, 1084, 1118, 1132, 1163, 1217, 1258], "ζ = 1/2": [63, 80, 86, 89, 93, 102, 133, 135, 162, 166, 182, 200, 204, 206, 213, 218, 235, 248, 257, 263, 275, 289, 309, 322, 330, 339, 370, 378, 382, 392, 402, 439, 453, 464, 475, 491, 510, 525, 537, 541, 553, 558, 564, 588, 602, 617, 638, 761, 771, 910, 951, 1001, 1012, 1028, 1051, 1065, 1071, 1084, 1118, 1134, 1162, 1219, 1261]}}, "density_of_states": {"bin_width_cm-1": 100, "percent_of_modes": [4, 15, 16, 13, 9, 13, 5, 3, 0, 4, 10, 5, 3]}, "mean_frequency_cm-1": 514, "mean_frequency_by_element_cm-1": {"Mg": 298, "Fe": 250, "V": 301, "P": 643, "O": 526}, "debye_temperature_of_the_mean_frequency_K": 985, "widest_gap_cm-1": 131, "branch_groups": [{"branches": 36, "range_cm-1": [0, 491], "kinetic_energy_percent": {"O": 66, "P": 12}}, {"branches": 1, "range_cm-1": [502, 513], "kinetic_energy_percent": {"O": 71, "P": 20}}, {"branches": 9, "range_cm-1": [519, 628], "kinetic_energy_percent": {"O": 68, "P": 25}}, {"branches": 1, "range_cm-1": [637, 648], "kinetic_energy_percent": {"O": 71, "P": 23}}, {"branches": 2, "range_cm-1": [746, 774], "kinetic_energy_percent": {"O": 50, "P": 49}}, {"branches": 1, "range_cm-1": [905, 936], "kinetic_energy_percent": {"O": 80, "P": 20}}, {"branches": 1, "range_cm-1": [944, 967], "kinetic_energy_percent": {"O": 80, "P": 20}}, {"branches": 12, "range_cm-1": [993, 1264], "kinetic_energy_percent": {"O": 69, "P": 31}}], "zero_point_energy_meV_per_atom": 95.5, "vibrational_free_energy_meV_per_atom": {"50 K": 95, "100 K": 94, "200 K": 88, "298 K": 75, "600 K": 6, "1000 K": -136}, "vibrational_entropy_J_per_K_mol_atoms": {"50 K": 0.8, "100 K": 3.4, "200 K": 9.5, "298 K": 15.0, "600 K": 28.2, "1000 K": 39.7}, "isochoric_heat_capacity_J_per_K_mol_atoms": {"50 K": 1.9, "100 K": 5.9, "200 K": 12.0, "298 K": 15.8, "600 K": 21.3, "1000 K": 23.4}, "isochoric_specific_heat_at_298_K_J_per_g_K": 0.693, "mean_on_site_force_constant_N_per_m": {"Mg": 153, "Fe": 270, "V": 341, "P": 1014, "O": 371}, "rms_displacement_along_one_axis_at_298_K_Å": {"Mg": 0.091, "Fe": 0.076, "V": 0.071, "P": 0.074, "O": 0.098}, "rms_displacement_along_one_axis_at_0_K_Å": {"Mg": 0.054, "Fe": 0.04, "V": 0.039, "P": 0.04, "O": 0.059}, "rms_displacement_by_axis_at_298_K_Å": {"Mg": {"a": 0.096, "b": 0.086, "c": 0.088}, "Fe": {"a": 0.073, "b": 0.074, "c": 0.076}, "V": {"a": 0.067, "b": 0.074, "c": 0.07}, "P": {"a": 0.071, "b": 0.073, "c": 0.075}, "O": {"a": 0.098, "b": 0.099, "c": 0.095}}}, "structure": {"cell": {"a": 4.85, "b": 6.878, "c": 8.245, "alpha": 90.44, "beta": 90.91, "gamma": 109.18}, "sites": [["Mg", "1a", -0.0012, 0.0039, -0.0023], ["Fe", "1a", 0.5796, 0.5604, 0.8564], ["V", "1a", 0.0235, 0.0294, 0.3794], ["P", "1a", 0.0252, 0.3906, 0.0886], ["P", "1a", 0.1947, 0.8153, 0.6845], ["P", "1a", 0.4203, 0.7914, 0.1873], ["P", "1a", 0.6094, 0.2113, 0.5907], ["O", "1a", 0.0719, 0.807, 0.516], ["O", "1a", 0.2034, 0.912, 0.1806], ["O", "1a", 0.202, 0.3418, 0.9485], ["O", "1a", 0.2371, 0.5541, 0.2097], ["O", "1a", 0.346, 0.6591, 0.7116], ["O", "1a", 0.4209, 0.2051, 0.4414], ["O", "1a", 0.4269, 0.0407, 0.7188], ["O", "1a", 0.5723, 0.8065, 0.0234], ["O", "1a", 0.6257, 0.8425, 0.3301], ["O", "1a", 0.6845, 0.4074, 0.6909], ["O", "1a", 0.7864, 0.4704, 0.0348], ["O", "1a", 0.8826, 0.1596, 0.5549], ["O", "1a", 0.9205, 0.1899, 0.1817], ["O", "1a", 0.9702, 0.8071, 0.8181]], "relaxed_in": "r²SCAN+U (U = 2.5 eV on Fe and 1 eV on V)", "starting_structure": "a calculated one from the Alexandria database"}, "ground_state": {"method": "r²SCAN+U", "program": "dft", "energy_above_hull_meV_per_atom": 27, "magnetic_order": "ferrimagnetic"}, "notes_on_the_results": {"notes": ["The zone's boundary is listed only where a wave doubles the cell. The softest mode there has 49% of its kinetic energy on O, 26% on P and 14% on Fe."]}, "run_times": {"this_property": ["r²SCAN+U single point, 568 runs (spin-polarised): from 26 s (21 atoms, 96 k-points) to 5.2 min (42 atoms, 48 k-points) on 16 vCPUs, summing to 19 h.", "PBEsol+U single point, 4 runs (21 atoms, spin-polarised): from 22 s (48 k-points) to 67 s (192 k-points) on 16 vCPUs (Intel Xeon), summing to 3.0 min.", "PBEsol+U single point, 2 runs (21 atoms, 24 k-points, spin-polarised, light settings): 19 to 22 s each on 4 vCPUs (Intel Xeon).", "PBEsol+U search for the lowest filling of the orbitals, 2 runs (21 atoms, 12 k-points, spin-polarised, light settings): 23 to 71 s each on 4 vCPUs (Intel Xeon).", "PBEsol+U relaxation (21 atoms, 80 k-points, spin-polarised, 7 steps): 67 s on 16 vCPUs (Intel Xeon).", "PBEsol+U single point with band energies, 2 runs (21 atoms, 160 k-points, spin-polarised): 48 s (bands at 69 k-points) and 65 s (bands at 283 k-points) on 16 vCPUs.", "PBEsol+U DFPT permittivity and Born charges with their ground state (21 atoms, 96 k-points, further k-points of its own for the field's response, spin-polarised): 3.8 min on 16 vCPUs (Intel Xeon).", "phonopy, phonon spectrum and thermal properties from given force constants (21 atoms): 10 s on 4 vCPUs (AMD EPYC).", "phonopy, phonon density of states from given force constants (21 atoms): 5 s on 4 vCPUs (AMD EPYC).", "phonopy, phonon dispersion from given force constants (21 atoms): 2 s on 4 vCPUs (AMD EPYC).", "Together these used 302 vCPU-hours."]}}